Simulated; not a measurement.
{"formula": "C2H9N4O4PS", "space_group": "P-1", "property": "relaxed structure and formation energy", "method": {"name": "r²SCAN+rVV10", "program": "dft", "known_error": "On molecular and organic crystals with hydrogen in our tests, none with a Hubbard U, it put 14 formation energies 0.1 eV per atom below their measured enthalpies, and made volumes 5% too small, on average. Its competing phases and elements may have used any of our builds. Put on one zero, their energies agreed within 0.13 meV per atom in nine of ten, but about one magnetic run in fifty ended in another state."}, "notes": ["The hull is built from a list of measured and predicted phases of these elements, in the same method. Most of those were relaxed by a learned potential and then loosely by DFT, which in a few left the potential's cell as it was.", "The formation energy leaves out zero-point energy, which matters with so much hydrogen, and in our tests those of compounds rich in N–H bonds lay 0.06 to 0.19 eV per atom below their measured enthalpies.", "The cohesive energy is relative to free atoms, and not to free molecules.", "An organic compound can lie far above the hull and still keep, since its bonds change only over high barriers.", "The groups are judged by their atoms' distances, and leave out bonds to metals.", "A label such as C1 counts that element's sites, in the structure's order.", "Our list of phases has no other structure of this formula, so none was compared.", "In a crystal of molecules, the gap in r²SCAN+rVV10 was typically 35 to 45% narrower than by G₀W₀ in our tests."], "values": {"formation_energy_eV_per_atom": -0.792, "energy_above_hull_meV_per_atom": 49, "cohesive_energy_eV_per_atom": 4.3, "band_gap_eV": 3.68, "gap_is_direct": false, "least_direct_gap_eV": 3.77, "density_g_per_cm3": 1.72, "volume_Å3_per_atom": 9.93, "magnetic_order": "none", "covalent_groups_of_non_metals_per_formula_unit": {"C2H7N4S": 1, "H2PO4": 1}, "dimensions_of_bonding": 0, "is_polar": false, "nearest_neighbours_Å": {"H–N": 1.01, "H–O": 1.01, "C–N": 1.31, "P–O": 1.51, "C–S": 1.69}, "neighbours": {"C1": "3 N (1 at 1.31, 1 at 1.33 and 1 at 1.36 Å)", "C2": "2 N at 1.32 and 1.38 Å (113° apart) and 1 S at 1.69 Å", "H1, H2, H4 and H9": "1 N at 1.02 to 1.03 Å, facing 1 O at 1.80 to 1.93 Å (N–H···O 164 to 174°)", "H3": "1 N at 1.02 Å, facing 1 S at 2.17 Å (N–H···S 138°)", "H5": "1 N at 1.02 Å, facing 1 S at 2.45 Å (N–H···S 162°)", "H6": "1 O at 1.01 Å, facing 1 O at 1.58 Å (O–H···O 171°)", "H7": "1 N at 1.01 Å, facing 1 O at 2.26 Å (N–H···O 132°)", "H8": "1 O at 1.03 Å, facing 1 O at 1.46 Å (O–H···O 177°)", "P": "4 O at 1.51 to 1.58 Å", "O1": "1 H at 1.46 Å (bonded to another atom) and 1 P at 1.52 Å", "O2 and O4": "1 H at 1.01 to 1.03 Å and 1 P at 1.57 to 1.58 Å", "O3": "1 P at 1.51 Å", "N1, N3 and N4": "2 H at 1.01 to 1.02 Å (117 to 122° apart) and 1 C at 1.31 to 1.33 Å", "N2": "1 H at 1.03 Å and 2 C at 1.36 and 1.38 Å (C–N–C 130°)", "S": "1 C at 1.69 Å"}, "lowest_mixture_of_other_formulas": [{"formula": "(NH4)2HPO4", "space_group": "P2_1/c", "share_of_atoms": 0.762, "formation_energy_eV_per_atom": -1.097, "structure_is_from": "the Materials Project"}, {"formula": "N2", "space_group": "P4_2/mnm", "share_of_atoms": 0.095, "formation_energy_eV_per_atom": -0.047, "structure_is_from": "the Materials Project"}, {"formula": "C", "share_of_atoms": 0.095}, {"formula": "S", "share_of_atoms": 0.048}], "energy_above_that_mixture_meV_per_atom": 49}, "measured": ["Measured at 295 K: a = 4.523 Å, b = 8.324 Å, c = 11.574 Å, α = 88.16°, β = 86.19° and γ = 87.36° (Janczak and Perpétuo, Acta Crystallographica C, 2008; COD 2016635). The relaxed volume is 4.0% smaller. In the measured cell, the relaxed fractional coordinates put every atom but H within 0.11 Å of its measured place, and every H within 0.30 Å. A measured place of H is often rough, above all where it was found with X-rays, which hardly see H and put it too near the atom that it is bonded to.", "Measured: volume 10.34 Å³/atom (295 K, diffraction)."], "structure": {"cell": {"a": 4.435, "b": 8.286, "c": 11.371, "alpha": 88.41, "beta": 87.47, "gamma": 87.36}, "sites": [["C", "2i", 0.1094, 0.136, 0.2498], ["C", "2i", 0.1498, 0.649, 0.6295], ["H", "2i", 0.045, 0.8979, 0.2773], ["H", "2i", 0.0717, 0.4189, 0.6933], ["H", "2i", 0.1149, 0.968, 0.6137], ["H", "2i", 0.1634, 0.375, 0.2323], ["H", "2i", 0.3023, 0.4335, 0.5657], ["H", "2i", 0.3103, 0.5932, 0.9245], ["H", "2i", 0.3106, 0.2082, 0.0943], ["H", "2i", 0.2655, 0.2415, 0.8656], ["H", "2i", 0.3642, 0.0043, 0.1305], ["P", "2i", 0.2856, 0.6583, 0.1062], ["O", "2i", 0.0253, 0.721, 0.1861], ["O", "2i", 0.1636, 0.6555, 0.9787], ["O", "2i", 0.422, 0.4969, 0.1464], ["O", "2i", 0.4679, 0.2095, 0.9029], ["N", "2i", -0.0154, 0.9895, 0.6883], ["N", "2i", 0.0376, 0.2916, 0.28], ["N", "2i", 0.1609, 0.4893, 0.6263], ["N", "2i", 0.2906, 0.1171, 0.1545], ["S", "2i", 0.3439, 0.7627, 0.5294]], "relaxed_in": "r²SCAN+rVV10", "before_relaxation": {"source": "a measured one from the Crystallography Open Database", "space_group": "P-1", "cell": {"a": 4.523, "b": 8.324, "c": 11.574, "alpha": 88.16, "beta": 86.19, "gamma": 87.36}, "sites": [["C", "2i", 0.0998, 0.1359, 0.2495], ["C", "2i", 0.1533, 0.65, 0.6293], ["H", "2i", 0.041, 0.917, 0.2754], ["H", "2i", 0.086, 0.438, 0.6848], ["H", "2i", 0.114, 0.976, 0.6375], ["H", "2i", 0.131, 0.364, 0.238], ["H", "2i", 0.269, 0.443, 0.5789], ["H", "2i", 0.305, 0.6, 0.9396], ["H", "2i", 0.324, 0.202, 0.1131], ["H", "2i", 0.325, 0.241, 0.875], ["H", "2i", 0.332, 0.027, 0.1361], ["P", "2i", 0.2813, 0.6586, 0.1076], ["O", "2i", 0.0164, 0.7197, 0.1823], ["O", "2i", 0.1843, 0.6585, 0.9802], ["O", "2i", 0.407, 0.4967, 0.1459], ["O", "2i", 0.4805, 0.2112, 0.8956], ["N", "2i", 0.0002, 0.9886, 0.6917], ["N", "2i", 0.0335, 0.2905, 0.2811], ["N", "2i", 0.1685, 0.4921, 0.6283], ["N", "2i", 0.2781, 0.1174, 0.1567], ["S", "2i", 0.3416, 0.763, 0.5293]]}}, "notes_on_the_results": {"notes": ["DFT reaches this structure both by itself and after a learned potential has taken the relaxation's first steps. No distortion of lower symmetry was looked for, except any that an order of spins or orbitals brings, so the crystal may be unstable against one.", "Through its 3 N, C1 shares a corner with 1 C (C–N–C 130°). Through its 2 N and 1 S, C2 shares a corner with 1 C (C–N–C 130°). Through its 4 O, P shares no corner.", "The strongest bonds, judged by their lengths, form separate C₂H₇N₄S and H₂PO₄ groups, and the shortest contact between those is H–O at 1.46 Å. That joins two of one kind of part, and not parts of different kinds. Between atoms other than H it is O–O at 2.49 Å.", "The formation energy is relative to graphite, H₂ molecules, black P (measured enthalpies usually start from red P or else from white P, which lies higher), O₂ molecules, N₂ molecules and orthorhombic S₈.", "The relaxed crystal is itself among the listed phases, one from the Materials Project, and the Materials Project or the COD lists a sample in its space group.", "No moments survive from a start with parallel spins.", "The band gap is indirect, from the zone-boundary point k = (0.5, 0, 0.5) to a point near k = (0.33, 0.4, 0.4). The least direct gap lies at a point near k = (0.36, 0.27, 0.48). Here k is in the reciprocal axes of the conventional cell."]}, "run_times": {"relaxation_and_ground_state": ["The learned potential PET-MAD, first guess at the structure, which DFT may not use (42 atoms): 27 s on 4 vCPUs (AMD EPYC).", "r²SCAN+rVV10 single point, 2 runs (42 atoms, spin-polarised): 5 s (20 k-points) and 11 s (24 k-points) on 16 vCPUs (AMD EPYC).", "r²SCAN+rVV10 relaxation, 4 runs (42 atoms): from 13 s (16 k-points, 11 steps) to 21 s (108 k-points, 2 steps) on 16 vCPUs, summing to 65 s.", "r²SCAN+rVV10 single point with band energies, 2 runs (42 atoms, 24 k-points): 11 s (bands at 76 k-points) and 20 s (bands at 109 k-points) on 16 vCPUs.", "Together these used 32 vCPU-minutes."]}}